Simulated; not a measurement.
{"formula": "GdTbAg2Se4", "space_group": "Cmm2", "property": "refractive index and optical absorption", "method": {"name": "r²SCAN by independent particles, moved to HSE06's gap, without excitons, local fields, phonons or spin–orbit coupling", "program": "our DFT code", "known_error": "We have no test on magnets or with 4f electrons held in the core, and in our tests on 54 other crystals with direct gaps over 1.2 eV, it missed the refractive index measured below the gap by 3% on average."}, "notes": ["In a magnet one shift for all transitions is crude, and those within an ion's own shell, which colour many such crystals, are missing. The 4f electrons of Tb are held in the core, so every transition from or to them is missing, and the real crystal can absorb light below these onsets. r²SCAN misplaces the f levels of Gd, so the transitions from or to them are unreliable.", "Spin–orbit coupling, which is left out, may lower the onsets.", "The onsets share the error of HSE06's gap. In our tests on 80 compounds of Cu or Ag, HSE06 missed the measured gap by 0.35 eV on average, and was usually too narrow.", "The remaining notes are on the crystal's structure and ground state.", "Tb is calculated as trivalent, with its 4f electrons held in the core, so their moment and levels are left out. Its PAW file is pslibrary's, regenerated with an added f projector that was set by agreement with VASP.", "The gap in r²SCAN is typically 20 to 30% too narrow, by our tests.", "r²SCAN can choose the wrong magnetic order, or give one to a crystal that really has none."], "caution": "Some of these results are doubtful; see the notes after them.", "values": {"refractive_index_at_long_wavelengths": 2.75, "electronic_permittivity": 7.57, "refractive_index_at_589_nm": 3.09, "refractive_index_at_589_nm_by_polarisation": {"along a": 3.11, "along b": 3.1, "along c": 3.06}, "birefringence_at_long_wavelengths": 0.085, "birefringence_at_589_nm": 0.055, "abbe_number": null, "onset_of_direct_absorption_at_1_per_μm_eV": 2.31, "onset_above_band_gap_eV": 0.48, "onset_of_direct_absorption_at_10_per_μm_eV": 2.83, "direct_absorption_at_589_nm_per_μm": 0.0071, "efficiency_of_an_ideal_solar_cell_0.5_μm_thick_by_direct_absorption_percent": 12.1}, "structure": {"cell": {"a": 9.616, "b": 9.623, "c": 4.311}, "sites": [["Ag", "4c", 0.25, 0.25, 0], ["Gd", "2a", 0, 0, 0.2173], ["Tb", "2b", 0, 0.5, 0.7839], ["Se", "4d", 0.2029, 0, 0.7251], ["Se", "4e", 0, 0.2992, 0.2739]], "relaxed_in": "r²SCAN", "starting_structure": "a calculated one from the Open Quantum Materials Database"}, "ground_state": {"method": "r²SCAN", "program": "our DFT code", "energy_above_hull_meV_per_atom": 0, "magnetic_order_without_the_4f_moments_of_Tb": "antiferromagnetic"}, "notes_on_the_results": {"notes": ["Every transition is moved up by 0.46 eV, which makes the least direct gap 1.82 eV, as in HSE06. That is also its band gap.", "The transition across r²SCAN's least direct gap is forbidden or nearly so: its Kane energy 2|p|²/m is under 0.01 eV. The first transition at that point whose mean Kane energy is 1 eV or more lies 0.49 eV higher.", "Direct absorption that is under 1 per μm, but can still matter in a thick piece, begins at the least direct gap of 1.82 eV.", "Some polarisation reaches 1 per μm at 2.28 eV, and at 2.40 eV all of them do, a spread of 0.12 eV. By axis, it is first reached at 2.38 eV along a, 2.40 eV along b and 2.28 eV along c.", "Up to 9 eV, the mean ε₂, smoothed by 0.1 eV, has peaks of 10 at 4.1 eV and 7.0 at 7.0 eV.", "Light of 589 nm lies above the direct gap, so the index there is the real part of a complex one, which we haven't tested and which can change fast with the wavelength. The mean index rises by 0.3710 from 656 to 486 nm, for an Abbe number of 5.6, which doesn't count, since the crystal absorbs at or near those wavelengths.", "Sunlight (AM1.5G) offers 19.0 mA/cm² above the band gap of 1.82 eV, of which a film 500 nm thick on a mirror, with no reflection at its front, absorbs 8.8. With only the radiative loss of a perfect absorber with that gap, a film's efficiency would be 12.1%."]}, "run_times": {"this_property": ["Our DFT code, HSE06 single point with band energies (16 atoms, 3×3×3 k-mesh, bands at 5 k-points, spin-polarised): 14 min on 16 vCPUs (Intel Xeon).", "Our DFT code, PBEsol+U single point (16 atoms, 9 k-points, spin-polarised): 25 s on 4 vCPUs (Intel Xeon).", "Our DFT code, HSE06 single point (16 atoms, 3×3×3 k-mesh, spin-polarised): 3.9 min on 16 vCPUs (Intel Xeon).", "Our DFT code, r²SCAN single point with independent-particle optics (16 atoms, 90 k-points, 238 bands, k·p interpolation between the k-points, spin-polarised): 3.5 min on 16 vCPUs (Intel Xeon).", "Our DFT code, r²SCAN single point with independent-particle optics (16 atoms, 90 k-points, 1 k-point for the optics, 59 empty bands, spin-polarised): 2.2 min on 16 vCPUs (Intel Xeon).", "Together these used 6.4 vCPU-hours."]}}